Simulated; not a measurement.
{"formula": "CsSrDyBr6", "space_group": "P-31c", "property": "refractive index and optical absorption", "method": {"name": "r²SCAN+rVV10 by independent particles, moved to HSE06's gap, without excitons, local fields, phonons or spin–orbit coupling", "program": "our DFT code", "known_error": "We have no test with 4f electrons held in the core, and in our tests on 54 other crystals with direct gaps over 1.2 eV, it missed the refractive index measured below the gap by 3% on average."}, "notes": ["The 4f electrons of Dy are held in the core, so every transition from or to them is missing, and the real crystal can absorb light below these onsets.", "The onsets rest on HSE06's gap, which is too narrow in such halides, and leave out excitons, which lower a real edge and so take back part of that error. In our tests on five, that gap lay from 1.5 eV under the measured edge of absorption to 0.3 above it.", "Coordinates of k are in the reciprocal axes of the conventional cell.", "The remaining notes are on the crystal's structure and ground state.", "Dy is calculated as trivalent, with its 4f electrons held in the core, so their moment and levels are left out. Its PAW file is pslibrary's, regenerated with an added f projector that was set by agreement with VASP.", "The gap in r²SCAN+rVV10 is usually too narrow, but the 4f levels that are left out, above all Pr's and Tb's, can really lie inside a wide gap, and make the real one narrower still."], "structure": {"cell": {"a": 7.685, "c": 14.569}, "sites": [["Cs", "2b", 0, 0, 0], ["Sr", "2c", "1/3", "2/3", 0.25], ["Dy", "2d", "2/3", "1/3", 0.25], ["Br", "12i", 0.0232, 0.3949, 0.6361]], "relaxed_in": "r²SCAN+rVV10", "starting_structure": "a calculated one from the Alexandria database"}, "values": {"refractive_index_at_long_wavelengths": 1.69, "electronic_permittivity": 2.86, "refractive_index_at_589_nm": 1.72, "birefringence_at_long_wavelengths": 0.006, "birefringence_at_589_nm": 0.006, "abbe_number": 33, "onset_of_direct_absorption_at_1_per_μm_eV": 6.03, "onset_above_band_gap_eV": 0.02, "onset_of_direct_absorption_at_10_per_μm_eV": 6.09, "direct_absorption_at_589_nm_per_μm": 0, "efficiency_of_an_ideal_solar_cell_0.5_μm_thick_by_direct_absorption_percent": 0.0}, "ground_state": {"method": "r²SCAN+rVV10", "program": "our DFT code", "energy_above_hull_meV_per_atom": 53, "magnetic_order_without_4f_moments": "none"}, "notes_on_the_results": {"notes": ["Every transition is moved up by 0.77 eV, which makes the least direct gap 6.03 eV, as in HSE06. That is also its band gap, to within 0.02 eV.", "The transition across r²SCAN+rVV10's least direct gap, at a point near k = (0.67, −0.33, 0.23), is weak: its Kane energy 2|p|²/m is 0.19 eV, as a mean over polarisations (0.03 across c and 0.52 along c). Several states lie at each end, and the Kane energy is summed over those at one end. The first transition at that point whose mean Kane energy is 1 eV or more lies 0.28 eV higher. But absorption is strong just above that gap, so the transition across the least direct gap doesn't describe the edge.", "The polarisations' onsets lie close together: their spread, from where one reaches 1 per μm to where all do, is 0.01 eV.", "Up to 13 eV, the mean ε₂, smoothed by 0.1 eV, has peaks of 4.8 at 6.4 eV, 4.0 at 8.0 eV, 4.4 at 8.9 eV and 2.4 at 11.6 eV."]}, "run_times": {"this_property": ["Our DFT code, HSE06 single point with band energies (18 atoms, 12 k-points, bands at 6 k-points): 5.6 min on 16 vCPUs (Intel Xeon).", "Our DFT code, r²SCAN+rVV10 single point with independent-particle optics (18 atoms, 32 k-points, 216 bands, k·p interpolation between the k-points): 3.0 min on 4 vCPUs (Intel Xeon).", "Our DFT code, r²SCAN+rVV10 single point with independent-particle optics (18 atoms, 32 k-points, 1 k-point for the optics, 85 empty bands): 81 s on 4 vCPUs (Intel Xeon).", "Together these used 1.8 vCPU-hours."]}}